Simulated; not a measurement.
{"formula": "Mg14ZrNi", "space_group": "P-6m2", "property": "electric field gradients and quadrupole couplings", "method": {"name": "r²SCAN", "program": "our DFT code", "known_error": "In our tests on 74 crystals, 83 quadrupole couplings of various elements lay typically 10% from the measured ones, and within 25% four times in five, though small ones can be far off."}, "notes": ["The gradients are for atoms at rest. Vzz is the tensor's principal value of largest size. A coupling is the size of eQVzz/h, for the isotope's tabulated quadrupole moment Q (Stone, IAEA, INDC(NDS)-0833, 2021). A site's number counts its element's sites in the structure's order.", "The gradient at Ni is less sure than the known error says. In our repeats of gradients over 0.3 × 10²¹ V/m² that passed our other checks, our DFT code's and VASP's sizes differed by over a quarter at 17 of 48 sites of Ni and 12 of 44 of Ir, against 4% of all others."], "caution": "Some of these results are doubtful; see the notes after them.", "structure": {"cell": {"a": 6.284, "c": 9.931}, "sites": [["Mg", "2g", 0, 0, 0.2373], ["Mg", "3j", 0.8271, 0.1729, 0], ["Mg", "3k", 0.8367, 0.1633, 0.5], ["Mg", "6n", 0.4919, 0.5081, 0.2627], ["Zr", "1c", "1/3", "2/3", 0], ["Ni", "1d", "1/3", "2/3", 0.5]], "relaxed_in": "r²SCAN", "starting_structure": "a calculated one from the Alexandria database"}, "values": {"sites": {"Mg1": {"Vzz_1e21_V_per_m2": -0.24, "asymmetry": 0.0, "Vzz_axis": "along c", "isotope": "25Mg", "quadrupole_coupling_size_MHz": 1.15, "highest_NQR_line_MHz": 0.345}, "Mg2": {"Vzz_1e21_V_per_m2": -1.9, "asymmetry": 0.13, "Vzz_axis": "at right angles to c (towards a neighbouring Zr)", "isotope": "25Mg", "quadrupole_coupling_size_MHz": 9.15, "highest_NQR_line_MHz": 2.74}, "Mg3": {"Vzz_1e21_V_per_m2": 0.5, "asymmetry": 0.91, "Vzz_axis": "at right angles to c", "isotope": "25Mg", "quadrupole_coupling_size_MHz": 2.4, "highest_NQR_line_MHz": 0.644}, "Mg4": {"Vzz_1e21_V_per_m2": -0.75, "asymmetry": 0.83, "Vzz_axis": "towards a neighbouring Zr", "isotope": "25Mg", "quadrupole_coupling_size_MHz": 3.61, "highest_NQR_line_MHz": 0.982}, "Zr": {"Vzz_1e21_V_per_m2": 2.83, "asymmetry": 0.0, "isotope": "91Zr", "quadrupole_coupling_size_MHz": 12.0, "highest_NQR_line_MHz": 3.61}, "Ni": {"Vzz_1e21_V_per_m2": -0.76, "asymmetry": 0.0, "isotope": "61Ni", "quadrupole_coupling_size_MHz": 2.96, "highest_NQR_line_MHz": 1.48}}}, "ground_state": {"method": "r²SCAN", "program": "our DFT code", "energy_above_hull_meV_per_atom": 109, "magnetic_order": "none"}, "notes_on_the_results": {"notes": ["At Mg1, a coarser mesh of k-points changes the gradient by 5%.", "At Zr and Ni, a coarser mesh of k-points may change the gradient by up to a quarter, or by 0.04 × 10²¹ V/m² where it is small.", "Where the asymmetry is near 1, Vzz's sign and axis say little.", "The remaining notes are on the crystal's structure and ground state.", "Another structure of this formula, one from the Materials Project in space group Amm2, lies 10 meV per atom below the crystal."]}, "run_times": {"this_property": ["Our DFT code, r²SCAN single point with electric field gradients (16 atoms, 700 k-points): 25 s on 16 vCPUs (Intel Xeon).", "Our DFT code, r²SCAN single point with electric field gradients (16 atoms, 320 k-points): 94 s on 4 vCPUs (Intel Xeon).", "Together these used 13 vCPU-minutes."]}}